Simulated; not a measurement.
{"formula": "YAu2Al3", "space_group": "P6/mmm", "property": "Mössbauer parameters", "of": {"nucleus": "197Au"}, "method": {"name": "r²SCAN", "program": "dft", "known_error": "Those of linear gold(I) were 11 to 38% too small, and those of square-planar gold(III) up to 1.9 mm/s off, most of all where the measured one is near zero."}, "notes": ["Spin–orbit coupling is left out, which can move the gradients at and beside Au. In our tests it moved some heavy elements' by next to nothing, and Bi's in Bi₂Se₃ by over half.", "The line was fitted to shifts from −1.47 to +2.45 mm/s, so one outside that range may be further off."], "structure": {"cell": {"a": 5.494, "c": 4.263}, "sites": [["Y", "1a", 0, 0, 0], ["Au", "2c", "1/3", "2/3", 0], ["Al", "3g", 0.5, 0, 0.5]], "relaxed_in": "r²SCAN", "starting_structure": "a calculated one from the Alexandria database"}, "values": {"sites": {"Au": {"isomer_shift_mm_per_s": null, "quadrupole_splitting_mm_per_s": -1.87, "Vzz_1e21_V_per_m2": -17.7, "asymmetry": 0, "Vzz_axis": "along c"}}}, "ground_state": {"method": "r²SCAN", "program": "dft", "energy_above_hull_meV_per_atom": 66, "magnetic_order": "none"}, "notes_on_the_results": {"notes": ["The parameters are for atoms at rest. Velocities are for the γ ray of 77.3 keV. The splitting has the sign of eQVzz, for the ground level's tabulated quadrupole moment Q of +547 mb (Stone, IAEA, INDC(NDS)-0833, 2021).", "At Au the isomer shift comes out as +4.45 mm/s.", "By Löwdin's projections in the DFT code, Au's d orbitals hold 9.57 electrons, and dxy + dx²−y² − (dxz + dyz)/2 − dz² is +0.07, with z along the axis of Vzz. These counts move charge from anions to cations, so they compare only between sites with like neighbours, and to about 0.03 electron. A positive imbalance makes Vzz more positive, but uneven p orbitals, which aren't counted, often outweigh it.", "The isomer shift is against a source in Pt, from the density at the nucleus by a straight line that is fitted to the measured shifts of 12 sites. It misses those by nearly a fifth of their range, so the shift isn't given as a value.", "The remaining notes are on the crystal's structure and ground state.", "Another structure of this formula, one from Alexandria in space group C2/m, lies 43 meV per atom below the crystal."]}, "run_times": {"this_property": ["r²SCAN single point with electric field gradients (6 atoms, 4,275 k-points): 20 s on 4 vCPUs (Intel Xeon).", "r²SCAN single point with electric field gradients on a coarser k-mesh as a check (6 atoms, 2,160 k-points): 8 s on 4 vCPUs (AMD EPYC).", "r²SCAN single point (6 atoms, 972 k-points): 14 s on 4 vCPUs (Intel Xeon).", "Together these used 2.8 vCPU-minutes."]}}